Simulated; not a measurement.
{"formula": "Ba2YAg3Bi4", "space_group": "P-4m2", "property": "orbital make-up of the electronic states", "method": {"name": "r²SCAN+rVV10, with Löwdin's projections of the states", "program": "our DFT code", "known_error": "In our tests on 61 crystals, our DFT code and VASP agreed within 0.05 eV on a centre and 1 point on a share nine times in ten, but another choice of orbitals often changes a share by 10 to 60% of itself, and typically moves a centre by 0.1 eV, or by 0.3 for an early metal's d and 0.7 for a metal's p."}, "notes": ["Our DFT code projects the states on free atoms' orbitals, made orthogonal by Löwdin's method, and our own script averages over energy, so counts and shares are approximate.", "A shell's centre is the mean energy of the middle 80% of its filled states, over all its element's atoms, and its marks are the means around their 10% and 90% points. Its count includes its share of the bonds, so a formally empty shell has one too.", "Energies are from the Fermi level, and states are counted down to −12 eV, or −17 for Ba 5p, Y 4d, Bi 6s and Bi 6p. A shell may have gaps between its marks, so its centre is a mean and needn't be a level. Weight in a distant band can pull a mark far out, and the centre too.", "Densities of states are of both spins, and are converged to about 5%, except beside narrow peaks and in dips. Those at the Fermi level are averaged over about 0.1 eV, so beside a steep edge they take in its tail.", "The rest of the states lies in shells that aren't named, such as most elements' outer s, or in no orbital, as between the atoms. Most metals' empty p shells aren't projected on, so their neighbours' counts and shares take in part of that weight.", "The empty d shell of Ba is projected on for the shares, and not for the counts.", "The d shells of Ba and Y are wide enough to take in part of the neighbours' states, so their weight in the filled states and at the Fermi level can be too high.", "These states are calculated without spin–orbit coupling, which would split Ba 5p and Bi 6p."], "values": {"filled_shells": {"Ba 5p": {"electrons_per_atom": 6.0, "centre_eV": -14.66, "lower_mark_eV": -14.8, "upper_mark_eV": -14.4}, "Y 4d": {"electrons_per_atom": 2.1, "centre_eV": -2.58, "lower_mark_eV": null, "upper_mark_eV": -0.5}, "Ag 4d": {"electrons_per_atom": 9.8, "centre_eV": -5.34, "lower_mark_eV": -5.8, "upper_mark_eV": -4.5}, "Bi 6s": {"electrons_per_atom": 1.8, "centre_eV": -11.46, "lower_mark_eV": -12.1, "upper_mark_eV": -7.5}, "Bi 6p": {"electrons_per_atom": 4.0, "centre_eV": -2.96, "lower_mark_eV": -5.6, "upper_mark_eV": -1.3}}, "states_at_the_fermi_level_per_eV_per_atom": 0.4, "mean_states_per_eV_per_atom_in_ranges_from_the_fermi_level": {"−1.5 to 0 eV": 0.21, "−0.3 to 0 eV": 0.28, "0 to 0.3 eV": 0.6, "0 to 1.5 eV": 0.63}, "shares_at_the_fermi_level_percent": {"Y 4d": 37, "Ba 5d": 22, "Bi 6p": 18, "Ag 4d": 2, "Bi 6s": 2, "the rest": 18}, "states_at_the_fermi_level_per_eV_per_atom_of_its_element": {"Ba 5d": 0.45, "Y 4d": 1.5, "Ag 4d": 0.032, "Bi 6s": 0.02, "Bi 6p": 0.18}}, "structure": {"cell": {"a": 5.009, "c": 12.229}, "sites": [["Ba", "2g", 0, 0.5, 0.2763], ["Y", "1a", 0, 0, 0], ["Ag", "1b", 0.5, 0.5, 0], ["Ag", "2g", 0, 0.5, 0.6239], ["Bi", "1c", 0.5, 0.5, 0.5], ["Bi", "1d", 0, 0, 0.5], ["Bi", "2g", 0, 0.5, 0.8564]], "relaxed_in": "r²SCAN+rVV10", "starting_structure": "a calculated one from the Alexandria database"}, "ground_state": {"method": "r²SCAN+rVV10", "program": "our DFT code", "energy_above_hull_meV_per_atom": 107, "magnetic_order": "none"}, "notes_on_the_results": {"notes": ["Part of Y 4d lies far down, among the s bands, which pull its lower mark down to −7.9 eV, so that isn't given as a value.", "Within 1.5 eV of the Fermi level the density of states, per eV and atom and averaged over about 0.1 eV, is highest (1.08) at +1.40 eV. Within 1.5 eV of the Fermi level it is lowest (0.11) at −1.20 eV."]}, "run_times": {"this_property": ["Our DFT code, r²SCAN+rVV10 single point with density of states, 2 runs (10 atoms, 147 k-points, 1,014-point k-mesh for the density of states): 72 to 79 s each on 16 vCPUs (Intel Xeon).", "Of these, the runs added for the analysis of the shells (methods run: r²SCAN+rVV10) used 21 vCPU-minutes.", "Of these, the runs added for the analysis of the Fermi level (methods run: r²SCAN+rVV10) used 19 vCPU-minutes.", "A calculation may also rest on runs that weren't added for it."]}}